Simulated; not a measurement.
{"formula": "Sc5IrGa2", "space_group": "I4/mcm", "property": "Bader charges", "method": {"name": "r²SCAN, with Bader's analysis of the density", "program": "our DFT code", "known_error": "In our tests on over 100 crystals, our DFT code's and VASP's mean charges of an element differed by 0.01 e in the median, and by about 0.3 e at most, in perchlorates, where our DFT code's match a calculation with all the electrons."}, "notes": ["A Bader charge is not an oxidation state: in a salt it's usually smaller, and in an alloy it also counts how the atoms share the space.", "Our own script averages the atoms' charges, and gives any maximum of the density on a bond between two like atoms of a non-metal or metalloid to those atoms.", "Electrons between the atoms, as in an electride, count as an atom's unless the density has a maximum there.", "The values leave out spin–orbit coupling."], "values": {"mean_charges_e": {"Sc": 1.44, "Ir": -3.42, "Ga": -1.89}, "mean_basin_volumes_Å3": {"Sc": 12.9, "Ir": 42.2, "Ga": 27.3}}, "structure": {"cell": {"a": 6.914, "c": 13.486}, "sites": [["Sc", "4c", 0, 0, 0], ["Sc", "16l", 0.1763, 0.6763, 0.1495], ["Ir", "4a", 0, 0, 0.25], ["Ga", "8h", 0.3757, 0.8757, 0]], "relaxed_in": "r²SCAN", "starting_structure": "a calculated one from the Alexandria database"}, "ground_state": {"method": "r²SCAN", "program": "our DFT code", "energy_above_hull_meV_per_atom": 78, "magnetic_order": "none"}, "run_times": {"this_property": ["Our DFT code, r²SCAN single point with Bader charges (16 atoms, 245 k-points): 58 s on 4 vCPUs (Intel Xeon)."]}}